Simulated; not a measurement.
{"formula": "Ti3RhC", "space_group": "Cmcm", "property": "Bader charges", "method": {"name": "r²SCAN, with Bader's analysis of the density", "program": "our DFT code", "known_error": "In our tests on over 100 crystals, our DFT code's and VASP's mean charges of an element differed by 0.01 e in the median, and by about 0.3 e at most, in perchlorates, where our DFT code's match a calculation with all the electrons."}, "notes": ["Sites are numbered by element in the order of the structure's list, and are given only where an element's atoms differ by 0.05 e or more.", "A Bader charge is not an oxidation state: in a salt it's usually smaller, and in an alloy it also counts how the atoms share the space.", "Our own script averages the atoms' charges, and gives any maximum of the density on a bond between two like atoms of a non-metal or metalloid to those atoms.", "Electrons between the atoms, as in an electride, count as an atom's unless the density has a maximum there."], "values": {"mean_charges_e": {"Ti": 1.37, "Rh": -1.99, "C": -2.11}, "charges_of_unlike_sites_e": {"Ti1": 1.26, "Ti2": 1.42}, "mean_basin_volumes_Å3": {"Ti": 10.4, "Rh": 24.5, "C": 13.2}}, "structure": {"cell": {"a": 3.026, "b": 11.123, "c": 8.192}, "sites": [["Ti", "4c", 0, 0.0499, 0.25], ["Ti", "8f", 0, 0.374, 0.0536], ["Rh", "4c", 0, 0.7449, 0.25], ["C", "4a", 0, 0, 0]], "relaxed_in": "r²SCAN", "starting_structure": "a calculated one from the Alexandria database"}, "ground_state": {"method": "r²SCAN", "program": "our DFT code", "energy_above_hull_meV_per_atom": 58, "magnetic_order": "none"}, "run_times": {"this_property": ["Our DFT code, r²SCAN single point with Bader charges (10 atoms, 648 k-points): 42 s on 4 vCPUs (AMD EPYC)."]}}